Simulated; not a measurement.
{"formula": "PbSeO3", "space_group": "P2_1/m", "property": "relaxed structure and formation energy", "method": {"name": "r²SCAN+rVV10", "program": "dft", "known_error": "On layered crystals in our tests, it missed measured formation enthalpies by 0.08 eV per atom and volumes by 1.9% on average. Its competing phases and elements may have used any of our builds. Put on one zero, their energies agreed within 0.13 meV per atom in nine of ten, but about one magnetic run in fifty ended in another state."}, "notes": ["A learned potential took the relaxation's first steps, and DFT finished it. No distortion of lower symmetry was looked for, except any that an order of spins or orbitals brings, so the crystal may be unstable against one.", "The values with spin–orbit coupling rest on a further run, with no atom moved. All the others leave it out. In our tests on four compounds of Pb, formation energies lay 0.12 eV per atom below measured enthalpies on average without the coupling, and 0.03 below with it.", "The hull is built from a list of measured and predicted phases of these elements, in the same method. Most of those were relaxed by a learned potential and then loosely by DFT, which in a few left the potential's cell as it was.", "Without spin–orbit coupling, which lowers free atoms of Tl, Pb, Bi and Po, the cohesive energy is too high.", "A label such as O1 counts that element's sites, in the structure's order.", "The formation energy is relative to fcc Pb, trigonal Se and O₂ molecules.", "The gap in r²SCAN+rVV10 is typically 20 to 30% too narrow, by our tests.", "With spin–orbit coupling a gap in r²SCAN+rVV10 is usually too narrow, so it needn't be nearer the real one than the gap without."], "caution": "Some of these results are doubtful; see the notes after them.", "structure": {"cell": {"a": 4.532, "b": 5.485, "c": 6.51, "beta": 106.22}, "sites": [["Pb", "2e", 0.1378, 0.25, 0.3003], ["Se", "2e", 0.4132, 0.25, 0.8399], ["O", "2e", 0.7975, 0.25, 0.8765], ["O", "4f", 0.2969, 0.0125, 0.6654]], "relaxed_in": "r²SCAN+rVV10", "before_relaxation": {"source": "a measured one from the Crystallography Open Database", "space_group": "P2_1/m", "cell": {"a": 4.544, "b": 5.514, "c": 6.634, "beta": 106.55}, "sites": [["Pb", "2e", 0.1386, 0.25, 0.3011], ["Se", "2e", 0.4153, 0.25, 0.8366], ["O", "2e", 0.796, 0.25, 0.876], ["O", "4f", 0.301, 0.012, 0.662]]}}, "values": {"formation_energy_eV_per_atom": -1.163, "energy_above_hull_meV_per_atom": 0, "cohesive_energy_eV_per_atom": 4.03, "band_gap_eV": 3.47, "gap_is_direct": true, "least_direct_gap_eV": 3.47, "density_g_per_cm3": 7.14, "volume_Å3_per_atom": 15.54, "magnetic_order": "none", "formation_energy_with_spin_orbit_eV_per_atom": -1.092, "band_gap_with_spin_orbit_eV": 3.18, "least_direct_gap_with_spin_orbit_eV": 3.18, "dimensions_of_bonding": 3, "is_polar": false, "nearest_neighbours_Å": {"Se–O": 1.69, "Pb–O": 2.5}, "neighbours": {"Pb": "9 O at 2.50 to 3.02 Å", "Se": "3 O (1 at 1.69 and 2 at 1.71 Å) [SeO₃ trigonal pyramid]", "O1": "1 Se at 1.69 Å and 3 Pb (1 at 2.76 and 2 at 3.02 Å)", "O2": "1 Se at 1.71 Å and 3 Pb (1 at 2.50, 1 at 2.63 and 1 at 2.89 Å)"}, "lowest_mixture_of_other_formulas": [{"formula": "PbSe2O5", "space_group": "P2_1/c", "share_of_atoms": 0.64, "formation_energy_eV_per_atom": -1.028, "structure_is_from": "the Materials Project"}, {"formula": "Pb3O2(SeO3)", "space_group": "Cmc2_1", "share_of_atoms": 0.36, "formation_energy_eV_per_atom": -1.23, "structure_is_from": "the Materials Project"}], "energy_above_that_mixture_meV_per_atom": -63}, "measured": ["Measured at an unlisted temperature: a = 4.544 Å, b = 5.514 Å, c = 6.634 Å and β = 106.55° (Pasero and Rotiroti, Neues Jahrbuch für Mineralogie, Monatshefte, page 145, 2003; COD 9009423). The relaxed volume is 2.5% smaller. In the measured cell, the relaxed fractional coordinates put every atom within 0.04 Å of its measured place.", "Measured: band gap 3.17 eV.", "Measured: density 7 g/cm³ (monoclinic, 298 K).", "Measured: density 7.12 g/cm³ (molybdomenite, calculated from X-ray cell).", "Measured: formation enthalpy -537.6 kJ/mol, or -1.114 eV/atom (monoclinic, 298 K).", "Measured: formation enthalpy -127.3 kcal/mol (298 K).", "Measured: formation enthalpy -537.6 kJ/mol (monoclinic, 298 K).", "Measured: volume 16.00 Å³/atom (diffraction).", "Measured: volume 15.93 Å³/atom (diffraction)."], "notes_on_the_results": {"notes": ["Through its 9 O, Pb shares edges with 8 Pb and 3 Se, and corners with 2 Pb and 3 Se. Through its 3 O, Se shares edges with 3 Pb, and corners with 3 Pb.", "The strongest bonds, judged by their lengths, form layers, but the longer bonds between those add up to enough for the network to count as three-dimensional. They wouldn't if all were about 0.1 Å longer, so calling it three-dimensional says little about how firmly the layers hold.", "Another structure of this formula, a measured one (COD 4002510) in space group P2_1/c, lies 1 meV per atom below the crystal, which counts as a tie, and has nearly the same volume.", "The relaxed crystal is itself among the listed phases, one from the Materials Project, and the Materials Project or the COD lists a sample in its space group.", "No moments survive from a start with parallel spins.", "The band gap is direct, at the zone-boundary point k = (0.5, 0, 0). Here k is in the reciprocal axes of the conventional cell."]}, "run_times": {"relaxation_and_ground_state": ["r²SCAN+rVV10 single point, 2 runs (10 atoms): 6 s (36 k-points) and 10 s (60 k-points, spin-polarised) on 4 vCPUs (AMD EPYC).", "r²SCAN+rVV10 relaxation (10 atoms, 60 k-points, 10 steps): 16 s on 4 vCPUs (Intel Xeon 6975P-C).", "r²SCAN+rVV10 relaxation (10 atoms, 240 k-points, 2 steps): 11 s on 16 vCPUs (AMD EPYC).", "r²SCAN+rVV10 single point with band energies, 2 runs (10 atoms, 60 k-points): 5 s (bands at 32 k-points) and 13 s (bands at 130 k-points) on 4 vCPUs (AMD EPYC 9R45).", "r²SCAN+rVV10+SOC single point with band energies, 2 runs (10 atoms, 36 k-points): 4 s (bands at 15 k-points) and 10 s (with a search for the band edges over many further k-points) on 16 vCPUs.", "Together these used 10 vCPU-minutes."]}}